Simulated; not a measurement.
{"formula": "RbCaGaTe3", "space_group": "Cmcm", "property": "relaxed structure and formation energy", "method": {"name": "r²SCAN+rVV10", "program": "dft"}, "notes": ["A learned potential took the relaxation's first steps, and DFT finished it. No distortion of lower symmetry was looked for, except any that an order of spins or orbitals brings, so the crystal may be unstable against one.", "The values with spin–orbit coupling rest on a further run, with no atom moved. All the others leave it out.", "The hull is built from a list of measured and predicted phases of these elements, in the same method. Most of those were relaxed by a learned potential and then loosely by DFT, which in a few left the potential's cell as it was.", "A label such as Te1 counts that element's sites, in the structure's order.", "The formation energy is relative to bcc Rb, fcc Ca, α-Ga and trigonal Te.", "Our list of phases has no other structure of this formula, so none was compared.", "Without spin–orbit coupling, a narrow gap in r²SCAN+rVV10 of a compound of Sb, Te, Hg or Tl can be too wide as well as too narrow.", "With spin–orbit coupling a gap in r²SCAN+rVV10 is usually too narrow, so it needn't be nearer the real one than the gap without."], "values": {"formation_energy_eV_per_atom": -1.174, "energy_above_hull_meV_per_atom": 34, "cohesive_energy_eV_per_atom": 3.44, "band_gap_eV": 0.91, "gap_is_direct": true, "least_direct_gap_eV": 0.91, "density_g_per_cm3": 4.54, "volume_Å3_per_atom": 35.26, "magnetic_order": "none", "formation_energy_with_spin_orbit_eV_per_atom": -1.168, "band_gap_with_spin_orbit_eV": 0.76, "least_direct_gap_with_spin_orbit_eV": 0.76, "dimensions_of_bonding": 3, "is_polar": false, "nearest_neighbours_Å": {"Ga–Te": 2.58, "Ca–Te": 3.15, "Rb–Te": 3.68}, "neighbours": {"Rb": "8 Te (2 at 3.68, 4 at 3.69 and 2 at 4.22 Å) and 2 Ga at 4.01 Å [1 more Te at 5.05 Å]", "Ca": "6 Te (2 at 3.15 and 4 at 3.16 Å) [CaTe₆ octahedron]", "Ga": "4 Te (2 at 2.58 and 2 at 2.78 Å) [GaTe₄ tetrahedron, angles 105 to 116°]", "Te1": "2 Ga at 2.78 Å (105° apart), 2 Ca at 3.15 Å and 2 Rb at 3.68 Å", "Te2": "1 Ga at 2.58 Å, 2 Ca at 3.16 Å and 3 Rb (2 at 3.69 and 1 at 4.22 Å)"}, "shortest_distances_of_other_pairs_Å": {"Ca–Ga": 3.8}, "lowest_mixture_of_other_formulas": [{"formula": "RbGaTe2", "space_group": "C2/c", "share_of_atoms": 0.667, "formation_energy_eV_per_atom": -0.849, "structure_is_from": "Alexandria"}, {"formula": "CaTe", "space_group": "Fm-3m", "share_of_atoms": 0.333, "formation_energy_eV_per_atom": -1.927, "structure_is_from": "the Materials Project"}], "energy_above_that_mixture_meV_per_atom": 34}, "structure": {"cell": {"a": 4.395, "b": 16.002, "c": 12.035}, "sites": [["Rb", "4c", 0, 0.2568, 0.25], ["Ca", "4a", 0, 0, 0], ["Ga", "4c", 0, 0.5471, 0.25], ["Te", "4c", 0, 0.9412, 0.25], ["Te", "8f", 0, 0.3676, 0.5679]], "relaxed_in": "r²SCAN+rVV10", "before_relaxation": {"source": "a calculated one from the Open Quantum Materials Database", "space_group": "Cmcm", "cell": {"a": 4.448, "b": 16.539, "c": 12.277}, "sites": [["Rb", "4c", 0, 0.2549, 0.25], ["Ca", "4a", 0, 0, 0], ["Ga", "4c", 0, 0.5457, 0.25], ["Te", "4c", 0, 0.942, 0.25], ["Te", "8f", 0, 0.3718, 0.569]]}}, "notes_on_the_results": {"notes": ["Through its 6 Te, Ca shares edges with 2 Ca and 4 Ga, and corners with 2 Ca (Ca–Te–Ca 145°). Through its 4 Te, Ga shares edges with 4 Ca, and corners with 2 Ga (Ga–Te–Ga 105°). That count leaves out Rb.", "No moments survive from a start with parallel spins.", "The band gap is direct, at Γ."], "on_the_method": {"known_error": "On compounds with a large volume per atom in our tests, it missed measured formation enthalpies by 0.06 eV per atom and volumes by 1.7% on average. Its competing phases and elements may have used any of our builds. Put on one zero, their energies agreed within 0.13 meV per atom in nine of ten, but about one magnetic run in fifty ended in another state."}}, "run_times": {"relaxation_and_ground_state": ["The learned potential PET-MAD, first guess at the structure, which DFT may not use (12 atoms): 17 s on 4 vCPUs (AMD EPYC).", "r²SCAN+rVV10 single point, 2 runs (12 atoms): 21 s (40 k-points) and 22 s (24 k-points, spin-polarised) on 4 vCPUs (Intel Xeon).", "r²SCAN+rVV10 relaxation, 2 runs (12 atoms): 10 s (81 k-points, 8 steps) and 15 s (120 k-points, 2 steps) on 16 vCPUs.", "r²SCAN+rVV10 single point with band energies (12 atoms, 81 k-points, bands at 82 k-points): 16 s on 16 vCPUs (Intel Xeon).", "r²SCAN+rVV10 single point with band energies (12 atoms, 81 k-points, bands at 4 k-points): 28 s on 4 vCPUs (Intel Xeon).", "r²SCAN+rVV10+SOC single point with band energies, 2 runs (12 atoms, 40 k-points): 25 s (bands at 10 k-points) and 30 s (with a search for the band edges over many further k-points) on 16 vCPUs (Intel Xeon).", "Together these used 31 vCPU-minutes."]}}